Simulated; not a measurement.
{"formula": "Na2CdHfO4", "space_group": "P2/m", "property": "effective masses", "method": {"name": "r²SCAN without spin–orbit coupling or phonons, as the bare bands' conductivity masses, averaged over each edge's carriers at 300 K", "program": "The DFT code and BoltzTraP2 26.3.1", "known_error": "In our tests against HSE06 with spin–orbit coupling, r²SCAN's mean masses were 8% off for the electrons of 12 semiconductors and 13% off for the holes of nine, which were mostly too light."}, "notes": ["A carrier's mass is the harmonic mean over directions.", "The distance to the next band is the least at one k-point, among the states within 0.1 eV of the edge.", "Values are capped at 50 mₑ. A heavier mass is only rough, and the interpolation's noise can make it far too light.", "Coordinates of k are in the reciprocal axes of the conventional cell.", "The remaining notes are on the crystal's structure and ground state.", "The gap in r²SCAN is typically 20 to 30% too narrow, by our tests."], "values": {"electron_mass_mₑ": 0.39, "electron_masses_by_direction_mₑ": {"at 4° from a": 0.33, "along b": 0.36, "at 4° from the normal to the ab plane": 0.52}, "electron_density_of_states_mass_mₑ": 0.39, "effective_density_of_conduction_states_at_300_K_per_cm3": 6.1e+18, "conduction_bottom_at": "Γ", "distance_to_the_next_conduction_band_eV": 1.02, "hole_mass_mₑ": 1.4, "hole_masses_by_direction_mₑ": {"along b": 0.68, "along a": 1.7, "normal to the ab plane": "over 50"}, "hole_density_of_states_mass_mₑ": 2.9, "effective_density_of_valence_states_at_300_K_per_cm3": 1.3e+20, "valence_top_at": "zone-boundary point k = (0.5, 0, 0)", "distance_to_the_next_valence_band_eV": 0.66}, "structure": {"cell": {"a": 5.754, "b": 3.225, "c": 5.801, "beta": 110.26}, "sites": [["Na", "1a", 0, 0, 0], ["Na", "1e", 0.5, 0.5, 0], ["Cd", "1f", 0, 0.5, 0.5], ["Hf", "1g", 0.5, 0, 0.5], ["O", "2m", 0.2704, 0, 0.7105], ["O", "2n", 0.2911, 0.5, 0.2847]], "relaxed_in": "r²SCAN", "starting_structure": "a calculated one from the Alexandria database"}, "ground_state": {"method": "r²SCAN", "program": "dft", "energy_above_hull_meV_per_atom": 52, "magnetic_order": "none"}, "notes_on_the_results": {"notes": ["Holes, whose edge lies at the zone-boundary point k = (0.5, 0, 0): 0.68 mₑ along b, 1.74 along a and 77 normal to the ab plane, with a harmonic mean of 1.45. Their density-of-states mass, with all bands and valleys, is 2.93 mₑ. At the edge's own wavevector, the next band lies 0.79 eV lower. Among the states within 0.1 eV of the edge, that vertical distance falls to about 0.66 eV."]}, "run_times": {"this_property": ["r²SCAN single point with band energies, 2 runs (8 atoms, 96 k-points): 15 s (bands at 144 k-points) and 15 s (bands at 258 k-points) on 4 vCPUs (Intel Xeon).", "r²SCAN single point with band energies, 3 runs (8 atoms, 96 k-points): from 6 s (bands at 320 k-points) to 12 s (bands at 289 k-points) on 16 vCPUs, summing to 25 s.", "BoltzTraP2, band interpolation and Boltzmann transport (8 atoms, 2 bands, 651 irreducible k-points): 10 s on 4 vCPUs (AMD EPYC).", "Together these used 9.3 vCPU-minutes."]}}